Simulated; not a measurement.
{"formula": "Fe2AuAl", "space_group": "P4mm", "property": "plasma frequency and Fermi velocity", "method": {"name": "r²SCAN", "program": "The DFT code and BoltzTraP2 26.3.1", "known_error": "In our tests on 28 metals, its plasma frequencies missed the measured ones by 13% in the median and were mostly too high, most of all in the magnets Fe and FeSn, at 1.7 and 2.6 times the measured."}, "notes": ["BoltzTraP2 interpolated the bands from 324 irreducible k-points. The sums over the Fermi surface are at 300 K, without spin–orbit coupling. The plasma frequency is Drude's, unscreened. All electrons are taken to have one mean free path λ, which isn't calculated. Correlations that make electrons heavier are left out.", "These are the figures of the magnetic order that is given, and can change much with that order.", "The remaining notes are on the crystal's structure and ground state.", "r²SCAN puts the magnetic metals Cr, Fe and Co too low in energy beside many of their compounds, so one that has been made can seem unstable, most of all where that element is among its competing phases.", "r²SCAN can give a metal moments that are too large, or that the real one lacks, and can choose the wrong order."], "caution": "The crystal's structure or ground state is in some doubt; see the notes after the results.", "values": {"plasma_frequency_eV": 5.81, "rms_fermi_velocity_1e5_m_per_s": 7.7, "resistivity_times_mean_free_path_1e-16_ohm_m2": 12.5, "lowest_plasma_frequency_eV": 5.44, "highest_plasma_frequency_eV": 5.98, "resistivity_times_mean_free_path_along_best_axis_1e-16_ohm_m2": 11.1, "resistivity_times_mean_free_path_along_worst_axis_1e-16_ohm_m2": 16.3, "spin_polarisation_of_current_percent": 58}, "structure": {"cell": {"a": 3.046, "c": 5.928}, "sites": [["Fe", "1a", 0, 0, 0], ["Fe", "1b", 0.5, 0.5, 0.2035], ["Au", "1a", 0, 0, 0.4906], ["Al", "1b", 0.5, 0.5, 0.7642]], "relaxed_in": "r²SCAN", "starting_structure": "a calculated one from the Alexandria database"}, "ground_state": {"method": "r²SCAN", "program": "dft", "energy_above_hull_meV_per_atom": 75, "magnetic_order": "ferromagnetic", "kind_of_order_is_decided_in_this_method": false}, "notes_on_the_results": {"notes": ["The plasma frequency is 5.98 eV in the ab plane and 5.44 along c, with a root mean square of 5.81.", "The resistivity times λ is 11.1 × 10⁻¹⁶ Ω m² in the ab plane and 16.3 along c, with a harmonic mean of 12.5.", "The mean plasma frequency is 5.15 eV for the majority spin and 2.67 eV for the minority spin, which add in squares. In these sums the two spins have 0.14 and 0.16 states per eV and atom, with root-mean-square velocities of 9.84 and 4.92 × 10⁵ m/s. With one relaxation time, the current's spin polarisation is 58%, in favour of the majority spin.", "The remaining notes are on the crystal's structure and ground state.", "The magnetic order is undecided, since the lowest states are too close to rank with confidence."]}, "run_times": {"this_property": ["r²SCAN single point with band energies, 3 runs (4 atoms, 3,872 k-points, spin-polarised): from 26 s (bands at 324 k-points) to 29 s (bands at 320 k-points) on 16 vCPUs (Intel Xeon), summing to 82 s.", "BoltzTraP2, band interpolation and Boltzmann transport, 2 runs (4 atoms, 10 bands): 11 s (324 irreducible k-points) and 13 s (135 irreducible k-points) on 4 vCPUs (AMD EPYC).", "Together these used 23 vCPU-minutes."]}}